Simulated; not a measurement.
{"formula": "SrMnInCl5", "space_group": "C2/c", "property": "refractive index and optical absorption", "method": {"name": "r²SCAN+U+rVV10 by independent particles, moved to HSE06's gap, without excitons, local fields, phonons or spin–orbit coupling", "program": "dft", "known_error": "We have no test on magnets, and in our tests on 54 other crystals with direct gaps over 1.2 eV, it missed the refractive index measured below the gap by 3% on average."}, "notes": ["In a magnet one shift for all transitions is crude, and those within an ion's own shell, which colour many such crystals, are missing.", "Spin–orbit coupling, which is left out, may change the gap and this spectrum.", "The onsets share the error of HSE06's gap. We have no test on such salts of divalent manganese, and in our tests on ten ionic halides without moments, to which it gave 4 to 6 eV, HSE06 was 1.1 to 2.6 eV narrower than the measured band gap.", "Coordinates of k are in the reciprocal axes of the conventional cell.", "The remaining notes are on the crystal's structure and ground state.", "In our tests on five chlorides and bromides, the gap in r²SCAN with a U was up to 1.5 eV too narrow.", "r²SCAN+U+rVV10 can choose the wrong magnetic order, or give one to a crystal that really has none."], "caution": "The crystal's structure or ground state is in some doubt; see the notes after the results.", "structure": {"cell": {"a": 8.913, "b": 12.286, "c": 9.784, "beta": 111.84}, "sites": [["Sr", "4a", 0, 0, 0], ["Mn", "4e", 0, 0.3208, 0.25], ["In", "4e", 0, 0.6551, 0.25], ["Cl", "4e", 0, 0.8898, 0.25], ["Cl", "8f", 0.1332, 0.2073, 0.1334], ["Cl", "8f", 0.1741, 0.4259, 0.4501]], "relaxed_in": "r²SCAN+U+rVV10 (U = 1.7 eV on Mn)", "starting_structure": "a calculated one from the Alexandria database"}, "values": {"refractive_index_at_long_wavelengths": 1.76, "electronic_permittivity": 3.11, "refractive_index_at_589_nm": 1.81, "refractive_index_at_589_nm_by_polarisation": {"at 4° from c": 1.78, "nearly perpendicular to the bc plane": 1.81, "along b": 1.83}, "birefringence_at_long_wavelengths": 0.044, "birefringence_at_589_nm": 0.047, "abbe_number": 25, "onset_of_direct_absorption_at_1_per_μm_eV": 4.65, "onset_above_band_gap_eV": 0.07, "onset_of_direct_absorption_at_10_per_μm_eV": 4.86, "direct_absorption_at_589_nm_per_μm": 0, "efficiency_of_an_ideal_solar_cell_0.5_μm_thick_by_direct_absorption_percent": 0.0}, "ground_state": {"method": "r²SCAN+U+rVV10", "program": "dft", "energy_above_hull_meV_per_atom": 97, "magnetic_order": "antiferromagnetic", "kind_of_order_is_decided_in_this_method": false}, "notes_on_the_results": {"notes": ["Every transition is moved up by 0.66 eV, which makes the least direct gap 4.61 eV, as in HSE06. The band gap in HSE06 is 4.58 eV, and without phonons nothing is absorbed between the two.", "The transition across r²SCAN+U+rVV10's least direct gap, at a point near k = (0.29, 0, −0.34), is weak: its Kane energy 2|p|²/m is 0.11 eV, as a mean over polarisations. The first transition at that point whose mean Kane energy is 1 eV or more lies 0.32 eV higher.", "Some polarisation reaches 1 per μm at 4.64 eV, and at 4.76 eV all of them do, a spread of 0.12 eV. The first polarisation lies at 12° from a and the last at 53° from c, 71° apart.", "Up to 12 eV, the mean ε₂, smoothed by 0.1 eV, has 5 peaks, of which the lowest in energy and the most prominent are 2.0 at 5.0 eV, 3.5 at 6.0 eV, 3.4 at 7.0 eV and 3.3 at 8.9 eV.", "The remaining notes are on the crystal's structure and ground state.", "The magnetic order is undecided, since the lowest states are too close to rank with confidence.", "The gap depends on the order: in r²SCAN+U+rVV10 and on the same k-points, another state, with a net moment of 5.0 μB per formula unit, has a gap that is 0.06 eV narrower."]}, "run_times": {"this_property": ["HSE06 single point with band energies (16 atoms, 12 k-points, bands at 7 k-points, spin-polarised): 50 s on 16 vCPUs (AMD EPYC).", "r²SCAN+U+rVV10 single point with independent-particle optics (16 atoms, 84 k-points, 180 bands, k·p interpolation between the k-points, spin-polarised): 1.9 min on 16 vCPUs (Intel Xeon).", "r²SCAN+U+rVV10 single point with independent-particle optics (16 atoms, 84 k-points, 1 k-point for the optics, 62 empty bands, spin-polarised): 96 s on 16 vCPUs (Intel Xeon).", "Together these used 70 vCPU-minutes."]}}